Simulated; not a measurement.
{"material": "amorphous Si₇₃Y₁₁Al₁₀Mg₆ oxynitride with 20% N", "nominal_atomic_percent": {"Al": 3.75, "Mg": 2.25, "N": 12.5, "O": 50.02, "Si": 27.36, "Y": 4.12}, "how_its_cells_were_made": "The learned potential PET-MAD-S 1.6 cooled 6 melts of about 100 atoms (starting temperature 3700 to 4200 K) at 82 to 92 K/ps, with its pressure corrected to DFT's, to 45% of their starting temperature, and then to 300 K in a few ps. VASP, in r²SCAN+rVV10 without spin, then relaxed each glass's atoms and volume at 0 K. Springs kept the hot anions from pairing. So fast a quench leaves more disorder than a real glass has, and the composition may really crystallise or unmix.", "cell": "Number 2 of 6. One cell's values scatter about the glass's.", "atoms_in_the_cell": {"Al": 3, "Mg": 3, "N": 13, "O": 50, "Si": 28, "Y": 4}, "structure": {"method": "A learned potential's quench, last relaxed in r²SCAN+rVV10 by our DFT code.", "cubic_cell_side_angstrom": 10.912, "positions_angstrom": {"Al": [[10.16, 7.34, 7.42], [10.64, 4.18, 0.04], [8.38, 9.64, 5.33]], "Mg": [[8.56, 5.2, 9.38], [6.3, 4.18, 7.02], [6.53, 10.05, 0.11]], "N": [[7.61, 1.11, 9.63], [2.95, 4.18, 2.64], [9.43, 1.46, 3.33], [6.26, 2.02, 4.41], [4.41, 6.83, 9.19], [8.48, 8.45, 6.73], [6.16, 2.1, 7.3], [0.33, 9.18, 0.33], [6.28, 8.64, 1.72], [4.62, 8.86, 7.31], [9.29, 3.69, 4.68], [7.27, 9.13, 3.97], [4.34, 8.8, 4.41]], "O": [[10.54, 4.68, 9.27], [10.58, 1.68, 5.88], [9.82, 2.01, 8.53], [0.16, 5.68, 6.95], [9.24, 3.08, 0.04], [4.93, 0.5, 10.9], [3.88, 6.84, 2.58], [0.43, 7.9, 6.24], [1.88, 7.19, 10.37], [1.03, 3.2, 7.55], [0.54, 10.72, 2.48], [8.98, 10.05, 1.91], [3.17, 0.38, 8.87], [9.85, 9.88, 4.42], [0.9, 2.6, 3.68], [3.94, 9.2, 10.22], [2.37, 5.67, 5.98], [3.44, 5.24, 0.16], [10.47, 7.8, 9.07], [8.48, 9.45, 10.41], [4.43, 5.18, 4.62], [3.54, 1.65, 3.28], [2.85, 3.09, 5.23], [2.0, 7.44, 4.39], [5.08, 0.13, 5.67], [3.54, 2.61, 0.51], [5.68, 2.88, 10.06], [7.67, 5.98, 0.28], [8.65, 5.18, 2.76], [5.59, 5.06, 2.15], [10.03, 0.62, 10.82], [5.8, 2.16, 1.83], [0.79, 0.51, 7.83], [8.9, 7.59, 2.06], [2.16, 5.22, 8.71], [1.25, 3.64, 0.52], [6.43, 6.21, 6.58], [8.73, 6.21, 7.75], [0.05, 5.86, 4.32], [7.43, 3.88, 8.62], [10.23, 5.69, 0.76], [7.62, 0.11, 6.19], [2.49, 8.96, 2.24], [1.7, 9.18, 8.72], [5.3, 10.8, 2.84], [4.37, 4.52, 7.04], [6.25, 8.91, 9.4], [2.38, 0.0, 0.55], [2.65, 10.28, 6.37], [8.49, 6.32, 5.07]], "Si": [[1.0, 6.6, 5.46], [2.09, 10.51, 7.88], [5.05, 2.11, 0.37], [3.51, 10.75, 10.35], [0.85, 8.32, 9.83], [4.24, 5.27, 3.01], [7.87, 8.74, 2.44], [0.74, 4.71, 8.1], [6.75, 2.4, 8.85], [10.33, 2.4, 4.44], [4.75, 8.49, 8.95], [5.17, 1.44, 3.26], [3.43, 4.44, 5.78], [4.16, 9.78, 5.97], [2.73, 3.94, 0.94], [5.7, 9.31, 3.33], [9.44, 5.28, 4.29], [6.33, 1.18, 5.94], [1.46, 9.91, 1.43], [8.85, 6.11, 1.41], [9.98, 10.83, 3.16], [3.08, 8.04, 3.43], [0.08, 1.89, 7.42], [9.73, 10.0, 0.31], [2.49, 2.84, 3.66], [2.96, 6.14, 9.76], [7.91, 6.85, 6.51], [9.15, 1.73, 10.0]], "Y": [[5.58, 6.61, 0.62], [4.41, 6.78, 6.63], [7.8, 9.98, 8.3], [7.83, 2.97, 3.03]]}}, "density": {"method": "The volume that VASP's r²SCAN+rVV10 gave after the learned potential's quench.", "known_error": "It was 4% from the measured density (root mean square) in 45 oxide glasses and dense films.", "g_per_cm3": 2.91}, "thermal_conductivity": {"method": "Calculated by the harmonic theory of Allen and Feldman, in r²SCAN+rVV10 without spin, by our plane-wave PAW DFT code. That relaxed the cell's atoms again at its volume, to 0.003 eV/Å, and found its force constants by perturbation theory, at 500 eV and Γ. They were interpolated to 4×4×4 wavevectors, with the long-ranged forces of the Born charges. A mode's diffusivity sums its couplings to the others by the heat flux, and we gave that sum's delta function a Gaussian's standard deviation of 1.5 meV, which is four spacings of the lower half of the modes. The modes have Bose–Einstein statistics, and the structure is frozen at every temperature. Anharmonicity, the long free paths of sound waves, any electrons' heat and a film's interfaces are left out.", "known_error": "It usually reads low, and it failed its check on films. For about 55 bulk oxide glasses at room temperature, it gave a median 0.8 of the measured value, and 0.65 to 1.1 for eight in ten. About a quarter of those were measured as diffusivities, which we multiplied by our own heat capacities. For 19 oxide and nitride films the median was 0.8 too, but that range was 0.5 to 1.6, and it predicted the changes between one laboratory's films no better than assuming none. In–Zn and In–Ga–Zn oxides read 0.45 to 0.75, and no oxide of Hf or Zr could be checked. Other temperatures are nearly unchecked, and the cold values can be much lower still, as Si₃N₄'s was at 100 K.", "at_300_k_w_per_m_k": 0.971, "along_x_y_and_z_at_300_k_w_per_m_k": [0.944, 0.939, 1.03], "by_temperature_w_per_m_k": {"100 K": 0.457, "150 K": 0.653, "200 K": 0.794, "250 K": 0.895, "300 K": 0.971, "400 K": 1.07, "500 K": 1.14, "600 K": 1.18}}, "dielectric_response": {"method": "Perturbation theory in r²SCAN+rVV10 by our DFT code, on a shifted 2×2×2 mesh, with the ions' part from the harmonic modes at Γ. One soft mode can dominate that part in a cell.", "known_error": "These weren't themselves checked against measurements. In 356 oxide cells both constants were a median 2% above those of a method in VASP, whose static constant erred by about 25% against measured oxides. That one was 1.6 to 1.8 times too high for five of nine films with much La or Zr, and only 0.4 to 0.6 of the four highest measured constants, those of Nb₂O₅, SrTa₂O₆, LaLuO₃ and a bismuth borate.", "electronic_dielectric_constant": 2.83, "static_dielectric_constant": 7.24, "mean_born_charges_e": {"Al": 2.66, "Mg": 2.08, "N": -2.15, "O": -1.81, "Si": 3.23, "Y": 3.44}}, "run_times": ["r²SCAN+rVV10 relaxation, perturbation theory with a field and Allen–Feldman sums in our DFT code (101 atoms): 405 s on 16 vCPUs (AMD EPYC)."]}